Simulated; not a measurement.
{"formula": "Y5Ge3", "space_group": "P6_3/mcm", "property": "dilute substitutional solute", "of": {"solute": "Ni"}, "method": {"name": "r²SCAN supercell, relaxed in a fixed cell and corrected for its strain", "program": "dft", "known_error": "In pure non-magnetic metals, plain r²SCAN missed 22 measured heats of solution by 0.13 eV on average and up to 0.5, 32 changes of volume by 0.6 Å³ and up to 3.8, with transition metals' the worst, and 18 bindings with a vacancy by 0.07 eV and up to 0.2, and all three heats at saturation were 0.3 to 0.7 eV too high; no compound was checked."}, "notes": ["One atom of Ni took the place of one of Ge or Y in a supercell of 48 atoms that repeats every 10.7 Å, and the atoms were relaxed in the fixed cell. Each of three unlike sites was calculated.", "An element's sites are numbered in the order in which the structure lists them."], "caution": "Some of these results are doubtful; see the notes after them.", "structure": {"cell": {"a": 8.497, "c": 6.441}, "sites": [["Y", "4d", "1/3", "2/3", 0], ["Y", "6g", 0.2429, 0, 0.25], ["Ge", "6g", 0.607, 0, 0.25]], "relaxed_in": "r²SCAN", "starting_structure": "a calculated one from the Materials Project"}, "values": {"replaces": "Ge", "heat_of_solution_from_its_element_eV": -0.11, "chemical_potential_of_the_replaced_atom_for_that_heat_from_its_element_eV": -2.47, "heat_of_solution_at_saturation_eV": 0.66, "change_of_volume_Å3_per_solute_atom": -3.2}, "ground_state": {"method": "r²SCAN", "program": "dft", "energy_above_hull_meV_per_atom": 0, "magnetic_order": "none"}, "notes_on_the_results": {"notes": ["Its heat of solution on Ge is −0.11 eV, counted from ferromagnetic fcc Ni (space group Fm-3m), so dissolving it gives off heat. That is for the growth of the host that favours the solute most, with a chemical potential, counted from the element at 0 K, of −2.47 eV for Ge, in equilibrium with elemental Y. The heat would be 1.55 eV on Y1 and 2.15 eV on Y2, in the growth that favours each. So those differences needn't be site preferences. The Ni prefers the site of Ge to that of Y1 by 1.99 eV where the host is grown poorest in Ge, and the site of Ge to that of Y1 by 1.11 eV where it is poorest in Y. At saturation the heat on Ge is 0.66 eV, with chemical potentials, counted from the elements at 0 K, of −0.71 eV for Ni and −2.41 eV for Ge, in equilibrium with solid Y₃Ni from the Materials Project and solid YNi from the Materials Project. The higher the heat at saturation, the less dissolves.", "With the Ni on Ge, relaxing moves the nearest atoms: 9 Y by between 0.10 Å inwards and 0.04 Å outwards. The Ni ends 0.11 Å off the site, and as nearest neighbours has 9 Y at 2.88 to 3.61 Å and 1 Ge at 3.53 Å. By the cell's stress and the host's bulk modulus, each atom of Ni would shrink the crystal by 3.2 Å³, or 13% of a mean atom's volume. The Ni itself has next to no moment. The cell has a net moment of 2.92 μB. The heat is that of this magnetic state, though a real metal may screen such moments, and the functional may overstate them.", "On Y1 the Ni would change the volume by −8.5 Å³, ends 1.11 Å off the site, has next to no moment, and has 3 Ge at 2.46 to 2.68 Å and 2 Y at 2.62 to 2.90 Å. On Y2 it would change the volume by −10.4 Å³, ends 1.17 Å off the site, has a moment of 0.51 μB, and has 3 Ge at 2.52 to 3.02 Å and 2 Y at 2.92 Å.", "No site between the atoms was calculated. Each cell was relaxed again after the Ni had been pushed 0.3 Å off its place, so that no symmetry could hold it. That lowered the cell's energy by 0.49 eV for the lone Ni on Y1, and the results above are for that form. A lower form may still have been missed. Zero-point motion and the entropy of vibrations are left out."]}, "run_times": {"this_property": ["Choice of a supercell: 2 s on 16 vCPUs (Intel Xeon).", "r²SCAN single point, 11 runs: from 47 s (16 atoms, 336 k-points) to 7.7 min (48 atoms, 112 k-points, spin-polarised) on 16 vCPUs (AMD EPYC), summing to 38 min.", "r²SCAN relaxation in a fixed cell, 18 runs (48 atoms, 3×3×3 k-mesh): from 37 s (4 steps) to 12 min (spin-polarised, 13 steps) on 16 vCPUs, summing to 94 min.", "Together these used 35 vCPU-hours.", "Its runs, timed or not, include those on the perfect crystal, but not any shared ones behind its elements' energies and its competing phases."]}}